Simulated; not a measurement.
{"formula": "InAlN2", "space_group": "Pna2_1", "property": "surface energy and band edges", "of": {"face": "(0 1 0)", "termination": "N, with InAl at 0.15 Å beneath it as cut"}, "method": {"name": "r²SCAN on a slab, with HSE06 for the band edges that are marked so", "program": "dft", "known_error": "In our tests on ten faces, ionisation energies were on average 0.4 eV off in HSE06 and 0.8 in r²SCAN, and up to 1.1 and 1.7 too low (MgO), and seven faces' affinities 0.3 and 0.4 eV off on average, and up to 0.9 and 1.2; the surface energy is untested."}, "notes": ["The band edges are the crystal's own, and leave out the face's states in the gap.", "The cut breaks 6.5 Al–N (1.90 Å) and 6.5 In–N (2.15 Å) bonds per nm², for the two new faces together.", "The slab is bare and stoichiometric. A learned potential (PET-OMat) chose its cut and starting positions, from which r²SCAN relaxed it, with its middle held. A reconstruction may have been missed.", "The remaining notes are on the crystal's structure and ground state.", "The gap in r²SCAN is typically 20 to 30% too narrow, by our tests."], "values": {"surface_energy_J_per_m2": 1.95, "ionisation_energy_eV": 5.94, "electron_affinity_eV": 3.9, "ionisation_energy_hse06_eV": 6.38, "electron_affinity_hse06_eV": 3.6, "gap_at_face_eV": 1.82, "filled_surface_states_above_valence_top_eV": 0.23, "tensile_surface_stress_averaged_over_directions_N_per_m": -0.6, "outer_atoms_move_out_from_slab_middle_A": {"N": -0.01}}, "structure": {"cell": {"a": 5.714, "b": 6.646, "c": 5.359}, "sites": [["In", "4a", 0.0908, 0.1235, 0], ["Al", "4a", 0.0761, 0.6256, 0.0028], ["N", "4a", 0.0596, 0.6032, 0.3545], ["N", "4a", 0.1042, 0.147, 0.4061]], "relaxed_in": "r²SCAN", "starting_structure": "a calculated one from the Materials Project", "slab": {"atoms": 48, "thickness_A": 19.9, "surface_cell": {"a": 5.36, "b": 5.71, "gamma": 90.0}}}, "ground_state": {"method": "r²SCAN", "program": "dft", "energy_above_hull_meV_per_atom": 14, "magnetic_order": "none"}, "notes_on_the_results": {"notes": ["Another cut of this face gives 1.98 J/m²."]}, "run_times": {"this_property": ["The learned potential PET-OMat, first guess at the structure, which DFT may not use (16 atoms): 8 s on 4 vCPUs (AMD EPYC).", "The learned potential PET-OMat, screening and relaxations of candidate slabs, 3 runs (at most 128 atoms): from 53 s (1 face) to 10 min (13 faces) on 16 vCPUs, summing to 13 min.", "r²SCAN relaxation in a fixed cell (32 atoms, 9 k-points, cell with vacuum, 5 steps): 62 s on 4 vCPUs (Intel Xeon Platinum 8488C).", "r²SCAN relaxation in a fixed cell, 7 runs (cell with vacuum): from 15 s (32 atoms, 9 k-points, 5 steps) to 38 s (80 atoms, 6 k-points, 5 steps) on 16 vCPUs, summing to 2.4 min.", "r²SCAN single point, 10 runs: from 10 s (16 atoms, 4×4×4 k-mesh) to 66 s (48 atoms, 12 k-points, cell with vacuum) on 4 vCPUs, summing to 4.4 min.", "r²SCAN single point, 6 runs (cell with vacuum): from 10 s (48 atoms, 6 k-points) to 45 s (80 atoms, 12 k-points) on 16 vCPUs (AMD EPYC), summing to 2.8 min.", "r²SCAN single point with band energies, 4 runs (cell with vacuum): from 40 s (48 atoms, 16 k-points, bands at 28 k-points) to 92 s (80 atoms, 12 k-points, bands at 29 k-points) on 16 vCPUs (AMD EPYC), summing to 3.8 min.", "r²SCAN single point with band energies, 2 runs (16 atoms, bands at 1 k-point): 10 s (54 k-points) and 10 s (36 k-points) on 4 vCPUs (AMD EPYC).", "HSE06 single point with band energies (16 atoms, 54 k-points, bands at 2 k-points): 35 s on 16 vCPUs (Intel Xeon).", "HSE06 single point, 4 runs (cell with vacuum): from 2.8 min (32 atoms, 9 k-points) to 8.2 min (48 atoms, 6 k-points) on 16 vCPUs (AMD EPYC), summing to 19 min.", "Together these used 11 vCPU-hours.", "These runs were for 4 cuts of its faces together."]}}